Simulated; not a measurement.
{"series": "The ions of CrO2Clₙ, in the gas", "what_changes": "the number of Cl ligands, n", "about": "These values are gathered from the members' own records, and the series may have further members that aren't given here. A pair of members is compared in the methods that have both. The methods disagree on it if two put it in opposite orders, each by more than any stated margin, and it's otherwise too close to tell if one is within that margin. Signs are counted likewise. A percentage is null where the mean size is within the margin. Agreement between methods doesn't show that they're right.", "quantities": [{"quantity": "the vertical ionisation energy, in eV", "methods_and_checks": ["Single points in PySCF, in a triple-zeta basis with diffuse functions (quadruple zeta for CCSD(T)), on ωB97X-D3(BJ) structures, with a shared spin–orbit shift and, unless the value is vertical, zero-point energy. A member may never have been made. The check that follows covers only the members that are marked as within it. On 24 measured vertical ionisation energies of transition metals' compounds (d⁰ and d¹⁰ halides and oxides, metallocenes and two carbonyls), ωB97M-V is off by a mean of 0.22 eV (2.3%), which passes the limit of 5% that was set beforehand, as do its trends."], "members": [{"member": "CrO2", "note": "The double hybrid lies 1.39 eV outside the other functionals' range for this value. Either side may be wrong, as where one determinant describes a species badly. In ωB97M-V, CrO2⁺ at the neutral's structure is a mixture of spins (⟨S²⟩ is 1.45, against 0.75 for a pure doublet), and no energy is corrected for that. Its own record has more doubts.", "ωB97M-V": 10.3, "PBE0-D3(BJ)": 10.27, "r²SCAN-D4": 10.01, "B2GP-PLYP-D3(BJ)": 11.69, "CCSD(T)": 10.38}, {"member": "CrO2Cl", "note": "ωB97M-V is 0.89 eV from CCSD(T) for this value, so the main value is unsure. CCSD(T) is unsure, since its triples move it by 1.17 eV for this value. Its own record has more doubts.", "ωB97M-V": 11.18, "PBE0-D3(BJ)": 11.08, "r²SCAN-D4": 10.62, "B2GP-PLYP-D3(BJ)": 7.22, "CCSD(T)": 10.3}, {"member": "CrO2Cl2", "note": "The double hybrid lies 2.95 eV outside the other functionals' range for this value. Either side may be wrong, as where one determinant describes a species badly. In the reference determinant of CCSD(T), CrO2Cl2⁺ at the neutral's structure is a mixture of spins (⟨S²⟩ is 1.45, against 0.75 for a pure doublet), which makes CCSD(T) and B2GP-PLYP-D3(BJ) less sure.", "ωB97M-V": 12.01, "PBE0-D3(BJ)": 11.82, "r²SCAN-D4": 11.73, "B2GP-PLYP-D3(BJ)": 14.96, "CCSD(T)": 12.32}], "agreement": {"margin": 0.05, "all methods": {"on_each_member's_sign": {"agree": 3, "disagree": 0}, "on_each_pair's_order": {"agree": 2, "disagree": 1}}, "PBE0-D3(BJ) against ωB97M-V": {"on_each_member's_sign": {"agree": 3, "disagree": 0}, "on_each_pair's_order": {"agree": 3, "disagree": 0}, "mean_difference": -0.107, "mean_absolute_difference_as_percent_of_the_mean_size": 1.0, "mean_absolute_difference_in_changes_between_members_as_percent_of_their_mean_size": 9.4}, "r²SCAN-D4 against ωB97M-V": {"on_each_member's_sign": {"agree": 3, "disagree": 0}, "on_each_pair's_order": {"agree": 3, "disagree": 0}, "mean_difference": -0.377, "mean_absolute_difference_as_percent_of_the_mean_size": 3.4, "mean_absolute_difference_in_changes_between_members_as_percent_of_their_mean_size": 16.4}, "B2GP-PLYP-D3(BJ) against ωB97M-V": {"on_each_member's_sign": {"agree": 3, "disagree": 0}, "on_each_pair's_order": {"agree": 2, "disagree": 1}, "mean_difference": 0.127, "mean_absolute_difference_as_percent_of_the_mean_size": 24.8, "mean_absolute_difference_in_changes_between_members_as_percent_of_their_mean_size": 404.1}, "CCSD(T) against ωB97M-V": {"on_each_member's_sign": {"agree": 3, "disagree": 0}, "on_each_pair's_order": {"agree": 2, "disagree": 1}, "mean_difference": -0.163, "mean_absolute_difference_as_percent_of_the_mean_size": 3.8, "mean_absolute_difference_in_changes_between_members_as_percent_of_their_mean_size": 69.6}}}, {"quantity": "the adiabatic ionisation energy, in eV", "methods_and_checks": ["Single points in PySCF, in a triple-zeta basis with diffuse functions (quadruple zeta for CCSD(T)), on ωB97X-D3(BJ) structures, with a shared spin–orbit shift and, unless the value is vertical, zero-point energy. A member may never have been made. Each ion has the lowest form that any start reached. Other isomers weren't searched for, and may lie lower. The check that follows covers only the members that are marked as within it. On 23 measured adiabatic ionisation energies of transition metals' compounds (small oxides, carbonyls, Cp compounds and three monofluorides), ωB97M-V is off by a mean of 0.22 eV (2.9%), which passes the limit of 5% that was set beforehand, as do its trends."], "members": [{"member": "CrO2", "note": "It's within the check. ωB97M-V is 0.49 eV from CCSD(T) for this value, so the main value is unsure. CCSD(T) is unsure, since its triples move it by 0.64 eV for this value. Its own record has more doubts.", "ωB97M-V": 9.87, "PBE0-D3(BJ)": 9.9, "r²SCAN-D4": 9.5, "B2GP-PLYP-D3(BJ)": 8.68, "CCSD(T)": 9.38}, {"member": "CrO2Cl", "note": "ωB97M-V is 0.73 eV from CCSD(T) for this value, so the main value is unsure. CCSD(T) is unsure, since its triples move it by 0.99 eV for this value. Its own record has more doubts.", "ωB97M-V": 10.81, "PBE0-D3(BJ)": 10.71, "r²SCAN-D4": 10.34, "B2GP-PLYP-D3(BJ)": 7.13, "CCSD(T)": 10.09}, {"member": "CrO2Cl2", "note": "CrO2Cl2⁺ has 1 new O–Cl contact at a bonding distance (1.66 Å). So this value isn't comparable with an intact ion's. ωB97M-V is 0.76 eV from CCSD(T) for this value, so the main value is unsure. CCSD(T) is unsure, since its triples move it by 0.88 eV for this value. Its own record has more doubts.", "ωB97M-V": 11.2, "PBE0-D3(BJ)": 11.26, "r²SCAN-D4": 11.72, "B2GP-PLYP-D3(BJ)": 13.94, "CCSD(T)": 11.96}], "agreement": {"margin": 0.05, "all methods": {"on_each_member's_sign": {"agree": 3, "disagree": 0}, "on_each_pair's_order": {"agree": 2, "disagree": 1}}, "PBE0-D3(BJ) against ωB97M-V": {"on_each_member's_sign": {"agree": 3, "disagree": 0}, "on_each_pair's_order": {"agree": 3, "disagree": 0}, "mean_difference": -0.00333, "mean_absolute_difference_as_percent_of_the_mean_size": 0.6, "mean_absolute_difference_in_changes_between_members_as_percent_of_their_mean_size": 12.0}, "r²SCAN-D4 against ωB97M-V": {"on_each_member's_sign": {"agree": 3, "disagree": 0}, "on_each_pair's_order": {"agree": 3, "disagree": 0}, "mean_difference": -0.107, "mean_absolute_difference_as_percent_of_the_mean_size": 4.3, "mean_absolute_difference_in_changes_between_members_as_percent_of_their_mean_size": 74.4}, "B2GP-PLYP-D3(BJ) against ωB97M-V": {"on_each_member's_sign": {"agree": 3, "disagree": 0}, "on_each_pair's_order": {"agree": 2, "disagree": 1}, "mean_difference": -0.71, "mean_absolute_difference_as_percent_of_the_mean_size": 23.9, "mean_absolute_difference_in_changes_between_members_as_percent_of_their_mean_size": 482.7}, "CCSD(T) against ωB97M-V": {"on_each_member's_sign": {"agree": 3, "disagree": 0}, "on_each_pair's_order": {"agree": 3, "disagree": 0}, "mean_difference": -0.15, "mean_absolute_difference_as_percent_of_the_mean_size": 6.2, "mean_absolute_difference_in_changes_between_members_as_percent_of_their_mean_size": 111.3}}}, {"quantity": "the adiabatic electron affinity, in eV", "methods_and_checks": ["Single points in PySCF, in a triple-zeta basis with diffuse functions (quadruple zeta for CCSD(T)), on ωB97X-D3(BJ) structures, with a shared spin–orbit shift and, unless the value is vertical, zero-point energy. A member may never have been made. Each ion has the lowest form that any start reached. Other isomers weren't searched for, and may lie lower. The check that follows covers only the members that are marked as within it. On 36 measured adiabatic electron affinities of transition metals' compounds (mostly oxides and carbonyls, with only two halides), ωB97M-V is off by a mean of 0.20 eV (9.8%), which passes the limit of 12% that was set beforehand, as do its trends."], "members": [{"member": "CrO2", "note": "It's within the check. In the reference determinant of B2GP-PLYP-D3(BJ), CrO2 is a mixture of spins (⟨S²⟩ is 2.19, against 2.00 for a pure triplet), which makes B2GP-PLYP-D3(BJ) less sure.", "ωB97M-V": 2.5, "PBE0-D3(BJ)": 2.51, "r²SCAN-D4": 2.51, "B2GP-PLYP-D3(BJ)": 2.19, "CCSD(T)": 2.44}, {"member": "CrO2Cl", "note": "The double hybrid lies 1.36 eV outside the other functionals' range for this value. Either side may be wrong, as where one determinant describes a species badly. In B2GP-PLYP-D3(BJ) the adiabatic affinity is above the vertical detachment energy, by up to 2.11 eV in electronic energy, which a method's own lowest structures and states couldn't give. These are single points on ωB97X-D3(BJ)'s, so at least one of the two values is poor there. Its own record has more doubts.", "ωB97M-V": 3.62, "PBE0-D3(BJ)": 3.52, "r²SCAN-D4": 3.12, "B2GP-PLYP-D3(BJ)": 4.98, "CCSD(T)": 3.45}, {"member": "CrO2Cl2", "note": "ωB97M-V is 0.58 eV from CCSD(T) for this value, so the main value is unsure. CCSD(T) is unsure, since its triples move it by 0.80 eV for this value. Its own record has more doubts.", "ωB97M-V": 4.21, "PBE0-D3(BJ)": 3.98, "r²SCAN-D4": 3.53, "CCSD(T)": 3.63}]}, {"quantity": "the peak of the total cross section for ionisation by electrons, in Å²", "methods_and_checks": ["The binary-encounter-Bethe (BEB) model, on PySCF's Hartree–Fock orbitals with its threshold moved to DFT's ionisation energy, or on G₀W₀'s levels from ωB97X-D3(BJ). Both have core potentials beyond Ne. On 1 measured peak cross section of a transition metal's compound, BEB on Hartree–Fock's levels is off by 0.30 Å² (2.0%), but that is too few to judge."], "members": [{"member": "CrO2", "note": "In the reference determinant of B2GP-PLYP-D3(BJ), CrO2 is a mixture of spins (⟨S²⟩ is 2.19, against 2.00 for a pure triplet), which makes B2GP-PLYP-D3(BJ) less sure.", "BEB on Hartree–Fock's levels": 5.76, "BEB on G₀W₀'s levels": 7.15}, {"member": "CrO2Cl", "note": "In the reference determinant of CCSD(T), CrO2Cl is a mixture of spins (⟨S²⟩ is 1.23, against 0.75 for a pure doublet), which makes CCSD(T) and B2GP-PLYP-D3(BJ) less sure.", "BEB on Hartree–Fock's levels": 7.99, "BEB on G₀W₀'s levels": 9.29}, {"member": "CrO2Cl2", "BEB on Hartree–Fock's levels": 10.5, "BEB on G₀W₀'s levels": 12.3}], "agreement": {"BEB on G₀W₀'s levels against BEB on Hartree–Fock's levels": {"on_each_member's_sign": {"agree": 3, "disagree": 0}, "on_each_pair's_order": {"agree": 3, "disagree": 0}, "mean_difference": 1.5, "mean_absolute_difference_as_percent_of_the_mean_size": 18.5, "mean_absolute_difference_in_changes_between_members_as_percent_of_their_mean_size": 10.5}}}, {"quantity": "the mean static electronic polarisability, in Å³", "methods_and_checks": ["ωB97M-V without its VV10 term, in PySCF, with all electrons in x2c-TZVPPall and diffuse functions. The polarisability is the electronic part alone, from the dipole in small static fields. The check that follows covers only the members that are marked as within it. On 16 measured polarisabilities (of hydrides, halides, three metallocenes and OsO4), ωB97M-V is off by a mean of 0.31 Å³ (3.6%), which passes the limit of 6% that was set beforehand, as do its trends."], "members": [{"member": "CrO2", "note": "In the reference determinant of B2GP-PLYP-D3(BJ), CrO2 is a mixture of spins (⟨S²⟩ is 2.19, against 2.00 for a pure triplet), which makes B2GP-PLYP-D3(BJ) less sure.", "ωB97M-V": 5.49}, {"member": "CrO2Cl", "note": "In the reference determinant of CCSD(T), CrO2Cl is a mixture of spins (⟨S²⟩ is 1.23, against 0.75 for a pure doublet), which makes CCSD(T) and B2GP-PLYP-D3(BJ) less sure.", "ωB97M-V": 7.66}, {"member": "CrO2Cl2", "ωB97M-V": 10.2}]}]}